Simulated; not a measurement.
{"formula": "AgI", "space_group": "P6_3mc", "property": "the elastic constants, and the bulk, shear and Young's moduli", "method": {"name": "small strains, starting from the crystal as relaxed in revPBE+D3", "program": "our DFT code", "run_in": "revPBE+D3", "as_run": ["Our DFT code strained the relaxed crystal, in revPBE+D3."], "in_general": "The cell is strained slightly along each independent direction, its atoms are relaxed, and the elastic constants are read from the stresses, in the ground state's own method and magnetic order. The moduli are Hill's means for a dense polycrystal at 0 K. They say how a perfect crystal gives at first, and nothing of when it yields or breaks. Our DFT code, VASP or ABINIT gives the forces and stresses, and our own scripts fit the constants to them. Outside our DFT code they also relax the atoms, and they correct VASP's stress for its cutoff."}, "notes": ["Our DFT code strained the relaxed crystal, in revPBE+D3."], "caution": "Some of these results are doubtful; see the notes after them.", "values": {"bulk_modulus_in_GPa": null, "shear_modulus_in_GPa": null, "Young's_modulus_in_GPa": null}, "structure": {"cell": {"a": 4.566, "c": 7.532}, "sites": [["Ag", "2b", "1/3", "2/3", 0], ["I", "2b", "1/3", "2/3", 0.3717]], "relaxed_in": "revPBE+D3", "starting_structure": "a measured one from the Crystallography Open Database"}, "notes_on_the_results": {"notes": ["Stiffness: a strain of about 1% moves atoms by up to 0.30 Å, too far for the stresses to be taken as linear in it, so there are no reliable elastic constants. The crystal is very soft along that motion, or unstable. Atoms of the site Ag move furthest, one of them roughly along [1−10], under the strain ε₁ = −0.3%, ε₂ = −0.8%, ε₄ = −0.8%, ε₅ = +1.3%, ε₆ = −0.9% (x along a and y in the plane of a and b).", "A linear fit to the stresses all the same gives, in GPa, C₁₁ = 13.6, C₁₂ = 15.6, C₁₃ = 23.9, C₃₃ = 41.2, C₄₄ = 3.1 (atoms relaxed under strains of about 1%, x along a and y in the plane of a and b). By those the crystal would be mechanically unstable. These numbers may be far off, and don't count as results."]}, "run_times": {"this_calculation": ["Our DFT code, revPBE+D3 relaxation in a fixed cell for the elastic constants, 4 runs (4 atoms, 196 k-points): from 7 s (3 steps) to 3.2 min (17 steps) on 4 vCPUs, summing to 4.0 min."]}}